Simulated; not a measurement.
{"formula": "ZrNI", "space_group": "R-3m", "property": "band gap under pressure", "method": {"name": "r²SCAN+rVV10, from cells of slightly less and more volume with the shape and atoms relaxed, at 0 K", "program": "dft", "known_error": "In our tests of r²SCAN on nine mostly stiff crystals without moments, the gap's dE/d ln V was on average 1.0 eV from the measured one and its dE/dP 7 meV per GPa, though a soft crystal's error per GPa can be many times that."}, "notes": ["Its molecules, chains or layers are only weakly bound to one another, so the modulus, and any slope per GPa, is rough.", "The slopes leave out spin–orbit coupling, which can change them.", "The remaining notes are on the crystal's structure and ground state.", "A real form can lie above another if it is made at high pressure or temperature. DFT can also misrank two forms, as r²SCAN puts rutile above anatase, and hcp Co above bcc.", "With spin–orbit coupling a gap in r²SCAN+rVV10 is usually too narrow, so it needn't be nearer the real one than the gap without."], "caution": "Some of these results are doubtful; see the notes after them.", "values": {"gap_slope_with_pressure_meV_per_GPa": -11.8, "gap_slope_with_log_volume_eV": 0.48, "least_direct_gap_slope_with_log_volume_eV": 0.05, "hydrostatic_bulk_modulus_GPa": 41.0}, "structure": {"cell": {"a": 3.724, "c": 31.555}, "sites": [["Zr", "6c", 0, 0, 0.207], ["N", "6c", 0, 0, 0.1392], ["I", "6c", 0, 0, 0.3899]], "relaxed_in": "r²SCAN+rVV10", "starting_structure": "a calculated one from the Materials Project"}, "ground_state": {"method": "r²SCAN+rVV10", "program": "dft", "energy_above_hull_meV_per_atom": 13, "band_gap_eV": 0.97, "band_gap_with_spin_orbit_eV": 0.6, "magnetic_order": "none"}, "notes_on_the_results": {"notes": ["With 2% less and more volume (steps of 0.02 in ln V), and the shape and atoms relaxed, the pressure changes by +0.95 and −0.69 GPa, which is a bulk modulus of 41.0 GPa. Each 1% of volume changes a by 0.14% and c by 0.72%.", "The r²SCAN+rVV10 gap changes by −6 meV when squeezed and by +13 meV when stretched, so dE/d ln V is 0.48 eV and dE/dP is −11.8 meV per GPa. The two sides differ, so that slope is rough.", "The least direct gap changes by −5 meV when squeezed and by −3 meV when stretched, so its dE/d ln V is 0.05 eV and its dE/dP is −1.3 meV per GPa. The two sides differ, so that slope is rough.", "A slope of under 1 eV in the volume is within the method's error, so even its sign is unsure.", "The remaining notes are on the crystal's structure and ground state.", "The crystal lies 13 meV per atom above another structure of this formula, one from the Materials Project in space group Pmmn.", "At its size, the gap in r²SCAN+rVV10 is typically 20 to 40% too narrow, by our tests, and can be under half the real one."]}, "run_times": {"this_property": ["r²SCAN+rVV10 relaxation in a fixed cell, 7 runs (6 atoms, 432 k-points): from 6 s (1 step) to 10 s (5 steps) on 16 vCPUs (AMD EPYC), summing to 58 s.", "r²SCAN+rVV10 single point with band energies, 3 runs (6 atoms, 196 k-points, bands at 42 k-points): 9 to 12 s each on 4 vCPUs (AMD EPYC), summing to 30 s.", "Together these used 17 vCPU-minutes."]}}